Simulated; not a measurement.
{"formula": "ZnSiAsP", "space_group": "Cc", "property": "point defect", "of": {"defect": "O on P's site"}, "method": {"name": "HSE06 supercell at one k-point, with the atoms held where r²SCAN left them after a search in PBEsol, and corrected for its size", "program": "VASP 6.6.1, with our DFT code for the band gap and the permittivities, and pydefect 0.10.1 for the correction"}, "notes": ["Charges from +1 to −1 were calculated, in a supercell of 48 atoms whose images lie 10.2 Å apart. There, at one mean-value k-point, away from Γ, VASP relaxed nine defect structures with PBEsol, and then, with r²SCAN, the best at each charge that the defect held. A relaxation stops, often at its first step in the second functional, once it is predicted to gain under 4 meV more in the first or 8 meV in the second, and that gain is counted. One that runs out of steps may have up to 50 meV left. The size correction (after Kumagai and Oba) uses a static permittivity of 11.8 to 12.0 by axis.", "Only the nearest neighbours are listed, so longer bonds may be left out.", "The remaining notes are on the crystal's structure and ground state.", "The gap in r²SCAN is typically 20 to 30% too narrow, by our tests."], "structure": {"cell": {"a": 7.771, "b": 7.766, "c": 6.576, "beta": 125.75}, "sites": [["Zn", "4a", 0, 0.1338, 0], ["Si", "4a", 0.0137, 0.3803, 0.4998], ["As", "4a", 0.1403, 0.1307, 0.7499], ["P", "4a", 0.1256, 0.3842, 0.2502]], "relaxed_in": "r²SCAN", "starting_structure": "a calculated one from the Open Quantum Materials Database"}, "values": {"host_band_gap_eV": 1.81, "stable_charges": [1, -1], "transition_levels": [{"charges": "+1/-1", "above_valence_band_eV": 1.22, "below_conduction_band_eV": 0.59}]}, "ground_state": {"method": "r²SCAN", "program": "our DFT code", "energy_above_hull_meV_per_atom": 4, "magnetic_order": "none"}, "notes_on_the_results": {"notes": ["VASP then ran HSE06 on three of the defect's structures and on the perfect cell, with the atoms held. Those are the states that were stable in r²SCAN or might become so, and the hybrid hasn't tested any other charge. The valence-band top is the perfect cell's highest level, moved by r²SCAN's step from its k-point to the true top, and the gap of 1.8 eV is HSE06's by our DFT code.", "As the Fermi level rises through the gap, the defect's charge goes from +1 to −1. (+1/−1) lies 1.22 eV above the valence-band top and 0.59 eV below the conduction-band bottom. It takes more than one electron at once (negative U), and there the charge 0 lies 0.31 eV higher.", "Counting from the valence-band top, the study from r²SCAN's energies, in the same gap, has (+1/−1) at 1.17 eV.", "At a charge of +1, it has 2 Si at 1.71 Å, where P had 2 Si at 2.26 Å and 2 Zn at 2.36 Å (of which 2 Zn are now 3.30 to 3.38 Å away), and lies 0.7 Å off the site. At a charge of −1, it has 1 Si at 1.64 Å and 2 Zn at 2.06 to 2.13 Å, where P had 2 Si at 2.26 Å and 2 Zn at 2.36 Å (of which 1 Si is now 3.00 Å away), and lies 0.8 Å off the site, and one Zn atom has moved 1.0 Å towards the defect's site."], "on_the_method": {"known_error": "Twenty donors' levels were 0.13 eV from measured ones on average, but the eight deeper than 0.1 eV were 0.3 off and the worst 1.2."}}, "run_times": {"this_property": ["Our DFT code, r²SCAN single point (8 atoms, 60 k-points): 10 s on 4 vCPUs (AMD EPYC).", "Our DFT code, HSE06 single point with band energies (8 atoms, 100 k-points, bands at 3 k-points): 83 s on 16 vCPUs (AMD EPYC).", "Our DFT code, r²SCAN single point with band energies (8 atoms, 128 k-points, bands at 4 k-points): 17 s on 4 vCPUs (AMD EPYC).", "Our DFT code, r²SCAN DFPT Γ-point phonons, permittivity and Born charges with their ground state (8 atoms, 128 k-points, 432-point k-mesh for the density and further k-points of its own for the field's response): 75 s on 16 vCPUs (AMD EPYC).", "pydefect, finite-size charge corrections, 16 runs: 2 to 3 s each on 4 vCPUs (AMD EPYC), summing to 33 s.", "Its runs, timed or not, include those on the perfect crystal, and the semilocal search for the defect's structures."]}}